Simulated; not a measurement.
{"formula": "NiSnP", "space_group": "P2_1/c", "property": "Mössbauer parameters", "of": {"nucleus": "119Sn"}, "method": {"name": "r²SCAN", "program": "dft", "known_error": "In our tests its isomer shifts missed 27 measured ones by 0.12 mm/s on average, and its splittings were typically a quarter off, and too large for tin(II)."}, "notes": ["The parameters are for atoms at rest. Velocities are for the γ ray of 23.87 keV. The splitting has the sign of eQVzz, for the excited level's tabulated quadrupole moment Q of −132 mb (Stone, IAEA, INDC(NDS)-0833, 2021).", "The isomer shift is against CaSnO₃ or SnO₂, from the density at the nucleus by a straight line that is fitted to the measured shifts of 27 sites. How well it ranks similar crystals hasn't been tested.", "Spin–orbit coupling is left out, which can move the gradients at and beside Sn. In our tests it moved some heavy elements' by next to nothing, and Bi's in Bi₂Se₃ by over half.", "The remaining notes are on the crystal's structure and ground state.", "r²SCAN puts grey tin, the reference for Sn, about 0.1 eV per atom too far below white tin, the metal (against the real difference in Mehl et al., arXiv:2010.07168). So a metal's formation energy can be about 0.1 eV too high for each Sn atom, as our fit to measured intermetallics also finds, with a wide scatter. That changes its energy above the hull only where elemental Sn is a competing phase."], "structure": {"cell": {"a": 6.101, "b": 6.036, "c": 6.117, "beta": 116.81}, "sites": [["Ni", "4e", 0.1961, 0.0237, 0.2033], ["Sn", "4e", 0.342, 0.6311, 0.1442], ["P", "4e", 0.1499, 0.1394, 0.8377]], "relaxed_in": "r²SCAN", "starting_structure": "a calculated one from the Alexandria database"}, "values": {"sites": {"Sn": {"isomer_shift_mm_per_s": 2.19, "quadrupole_splitting_mm_per_s": -0.65, "Vzz_1e21_V_per_m2": 7.35, "asymmetry": 0.61, "Vzz_axis": "at 89° to its shortest bond (to P)"}}}, "ground_state": {"method": "r²SCAN", "program": "dft", "energy_above_hull_meV_per_atom": 33, "magnetic_order": "none"}, "notes_on_the_results": {"notes": ["By Löwdin's projections, Sn's valence shell holds 1.54 s and 2.44 p electrons, of which the p orbital along the axis of Vzz holds 0.79 electrons, and the two across it 0.82 each on average. These counts move charge from anions to cations, so they compare only between sites with like neighbours, and to about 0.03 electron. In our tests an imbalance of under 0.2 electron followed the gradient poorly. In a few test crystals an s electron was worth about +3.6 mm/s of shift, and a p electron −0.4."]}, "run_times": {"this_property": ["r²SCAN single point with electric field gradients, 2 runs (12 atoms): 10 s (448 k-points) and 23 s (972 k-points) on 16 vCPUs (AMD EPYC).", "r²SCAN single point (12 atoms, 448 k-points): 18 s on 16 vCPUs (AMD EPYC).", "Together these used 14 vCPU-minutes."]}}